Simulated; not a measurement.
{"formula": "CdZn4Te4S", "space_group": "Imm2", "property": "spin–orbit splittings at the band edges", "method": {"name": "r²SCAN with spin–orbit coupling", "program": "dft", "known_error": "In our tests on 11 semiconductors with no atom heavier than tellurium, r²SCAN's split-off energies were typically 5% under the measured ones (in Carrier and Wei, arXiv:cond-mat/0403409), while its gaps are usually too narrow, and its spin splittings have had only one test against measurement (Sakano et al., arXiv:1205.3005)."}, "notes": ["The bands, and so the gap, were made self-consistent with spin–orbit coupling, with no atom moved.", "The remaining notes are on the crystal's structure and ground state.", "The gap in r²SCAN+rVV10 is typically 20 to 30% too narrow, by our tests.", "With spin–orbit coupling a gap in r²SCAN+rVV10 is usually too narrow, so it needn't be nearer the real one than the gap without."], "caution": "Some of these results are doubtful; see the notes after them.", "values": {"r²SCAN_gap_without_the_coupling_eV": 1.57, "r²SCAN_gap_with_the_coupling_eV": 1.38, "valence_top_at": "Γ", "conduction_bottom_at": "Γ", "valence_spin_splitting_meV": 0, "valence_spin_splitting_coefficient_α_eV_Å": "under 0.05", "conduction_spin_splitting_meV": 0, "conduction_spin_splitting_coefficient_α_eV_Å": 0.1}, "structure": {"cell": {"a": 4.277, "b": 21.186, "c": 6.039}, "sites": [["Cd", "2a", 0, 0, 0], ["Zn", "4d", 0, 0.2031, 0.0546], ["Zn", "4d", 0, 0.4077, 0.0528], ["Te", "4d", 0, 0.1009, 0.302], ["Te", "4d", 0, 0.3045, 0.3026], ["S", "2b", 0, 0.5, 0.2639]], "relaxed_in": "r²SCAN+rVV10", "starting_structure": "a calculated one, made by putting other elements into a structure from the Materials Project or the Crystallography Open Database and relaxing it with the learned potential PET-OMat"}, "ground_state": {"method": "r²SCAN+rVV10", "program": "dft", "energy_above_hull_meV_per_atom": 28, "magnetic_order": "none"}, "notes_on_the_results": {"notes": ["Without the coupling, the valence edge at Γ has three levels within 198 meV. With it, the second pair of levels there lies 143 meV lower than the first, and the third 671 meV lower. The closest fit to one threefold level has a split-off energy of 583 meV. That doesn't count as a value, since without the coupling another level lies only 293 meV beyond them, and may be among those pairs.", "Without the coupling, the conduction edge isn't a threefold level that lies clear of the other bands, so it gets no split-off energy.", "Spins at the valence edge: the band's two branches lie within 1 meV of each other. Near Γ they have no splitting that is linear in k, or one with a coefficient under 0.05 eV Å.", "Spins at the conduction edge: the band's two branches lie within 1 meV of each other. Near Γ they part by 2αk, with a linear coefficient α of 0.10 eV Å across [0 0 1] and next to nothing along it. The spins circle round the point at right angles to k, in Rashba's pattern. Their component along any one axis makes up at most 57% of their squared length, with each direction of k weighted by its splitting squared."]}, "run_times": {"this_property": ["r²SCAN single point, 2 runs (10 atoms): 16 s (36 k-points) and 40 s (200 k-points) on 4 vCPUs (AMD EPYC).", "r²SCAN single point with band energies, 2 runs (10 atoms, 36 k-points): 17 s (bands at 4 k-points) and 22 s (bands at 60 k-points) on 4 vCPUs (AMD EPYC).", "r²SCAN+SOC single point with band energies (10 atoms, 36 k-points, with a search for the band edges): 1.8 min on 16 vCPUs (AMD EPYC).", "Together these used 35 vCPU-minutes."]}}